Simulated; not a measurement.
{"material": "amorphous Sb₂₂Te₆₅Se₁₃", "family": "selector and phase-change alloys", "design": {"base": "Te", "second": "Se", "second_percent": 13, "third": "Sb", "third_percent": 22, "fourth": null, "fourth_percent": 0}, "nominal_atomic_percent": {"Sb": 22.0, "Se": 13.0, "Te": 65.0}, "method": "One cell of this glass, which learned potentials quenched from the melt and DFT then relaxed. One cell's values scatter about the glass's. The melts were cooled under a load, which was chosen to bring six trial glasses near their measured densities. So fast a quench leaves more disorder than a real glass has, and the composition may really crystallise or unmix. VASP then calculated the cells in r²SCAN+rVV10 at one k-point, without spin. A cell counts as relaxed if no force is over 0.15 eV/Å. A learned potential proposes how the ions follow a strain or a field, and directions in which it slides are pinned. That can leave one cell's modulus a fifth too high. The moduli are Voigt's averages, an upper bound. Neighbours are counted within 0.4 Å of the sum of their covalent radii but not across four-membered rings, and their means are over the atoms. The mean bond length averages each kind of bond's median. The formation energy is from the elements' crystals and molecules, whose runs had their own cutoff and k-meshes, with no correction. The electrons' responses are plain r²SCAN's. The spectrum is of independent electrons on a finer mesh, with the empty bands raised by HSE06's shift. Tauc's line is fitted where α is 100,000 to 400,000 per cm. The index is at 1550 nm, from that spectrum alone. The index leaves out the defects' absorption, below the Tauc gap or under 0.25 eV in r²SCAN. A nearly gapless cell's index can be a fifth from the others'.", "check_against_measurements": {"summary": "Against measurements on chalcogenide films and glasses, this method's mean error, and its root-mean-square error in a change, were: density 3% low and 4% (32 cases, and 1 with no value); Young's modulus 14% low and 20% (32 cases); index 7% high and 11% (18 cases); dielectric constant κ 4% high and 24% (8 cases, and 2 with no value); Tauc gap 22% low and 29% (27 cases). Over amorphous materials of all sorts, they were 1% high and 2% for 50 bond lengths, and 1% high and 13% for 53 coordination numbers. Between like materials the Tauc gap did no better than predicting no change. There were too few cases to judge dielectric constant κ. No formation energy or thermal conductivity was compared.", "properties": {"density": {"bar": "met", "least_change_taken_as_resolved": "10%"}, "Young's modulus": {"bar": "missed, with an error in a change of 20%, against a bar of 13% and 44% for predicting no change", "least_change_taken_as_resolved": "22%"}, "refractive index": {"bar": "missed, with an error in a change of 11%, against a bar of 3.5% and 22% for predicting no change", "least_change_taken_as_resolved": "13%"}, "mean bond length": {"bar": "missed, with an error in a change of 2.7% among films, against a bar of 2% and 22% for predicting no change", "least_change_taken_as_resolved": "4%"}, "mean coordination number": {"bar": "missed, with an error in a change of 13% (15% among films), against a bar of 10% and 69% for predicting no change", "least_change_taken_as_resolved": "17%"}}, "failed": {"Tauc gap, between like materials": "an error in a change of 29%, against a bar of 9% and 24% for predicting no change"}}, "atoms_in_the_cell": {"Sb": 22, "Se": 13, "Te": 65}, "density_g_per_cm3": 5.65, "youngs_modulus_gpa": 16.084, "mean_coordination": 2.42, "mean_bond_length_angstrom": 2.823, "formation_energy_ev_per_atom": 0.03, "bulk_modulus_gpa": 18.061, "shear_modulus_gpa": 5.95, "failures": [], "structure_from_the_learned_potential": {"cubic_cell_side_angstrom": 15.016, "positions_angstrom": {"Sb": [[5.488, 6.192, 2.45], [12.763, 9.324, 11.952], [8.085, 8.966, 12.848], [10.121, 13.345, 3.995], [1.064, 9.717, 5.87], [0.207, 1.063, 9.728], [13.17, 11.213, 3.925], [2.361, 7.353, 0.268], [4.003, 9.571, 10.589], [9.999, 10.774, 0.781], [1.274, 13.11, 12.051], [12.793, 11.03, 8.281], [0.466, 4.129, 14.709], [0.011, 12.877, 0.884], [13.582, 0.848, 13.651], [12.082, 7.171, 0.576], [6.739, 14.647, 12.543], [6.35, 1.814, 8.517], [2.617, 0.664, 0.726], [8.631, 3.121, 11.842], [7.035, 5.404, 14.368], [9.437, 11.174, 10.338]], "Se": [[7.314, 5.594, 11.831], [0.205, 13.463, 9.65], [6.211, 2.061, 11.661], [10.423, 7.502, 6.296], [5.885, 4.386, 8.546], [8.79, 3.432, 14.396], [2.552, 13.145, 0.146], [3.171, 11.162, 8.762], [13.449, 9.542, 5.932], [13.126, 3.551, 13.913], [8.964, 11.404, 13.148], [12.496, 1.482, 4.061], [11.796, 12.144, 10.602]], "Te": [[9.862, 13.521, 6.951], [6.513, 10.819, 5.561], [5.288, 10.42, 1.528], [11.233, 4.215, 1.341], [6.965, 4.228, 5.419], [7.444, 3.745, 2.685], [5.927, 8.392, 6.94], [11.849, 3.399, 10.042], [0.95, 9.867, 12.027], [1.364, 9.966, 14.805], [11.317, 13.371, 1.075], [3.207, 4.127, 8.278], [4.788, 7.802, 13.685], [7.157, 12.682, 0.907], [4.52, 14.062, 6.913], [10.127, 8.357, 10.925], [9.963, 1.281, 3.858], [1.216, 3.69, 4.484], [14.834, 6.22, 1.576], [6.141, 12.437, 8.507], [3.433, 8.302, 2.767], [13.715, 12.852, 13.331], [3.552, 4.339, 1.404], [10.544, 10.134, 3.649], [1.064, 1.033, 5.212], [12.664, 10.016, 0.16], [0.832, 9.814, 8.895], [9.94, 5.517, 3.442], [12.31, 6.22, 4.904], [9.274, 1.871, 8.4], [9.848, 5.791, 8.104], [0.022, 4.163, 7.371], [0.812, 12.968, 6.17], [1.405, 6.917, 6.076], [4.915, 11.467, 12.488], [7.139, 9.323, 3.247], [1.019, 6.166, 12.682], [7.301, 13.569, 3.519], [3.773, 5.829, 11.968], [8.988, 7.696, 0.209], [4.164, 13.848, 11.175], [2.368, 6.893, 8.709], [4.529, 5.572, 5.003], [12.52, 0.751, 10.673], [14.351, 4.474, 10.165], [13.527, 3.817, 3.071], [2.01, 12.602, 3.631], [6.073, 1.492, 5.709], [13.895, 1.527, 7.145], [12.912, 13.545, 6.304], [13.156, 8.274, 9.269], [8.077, 14.05, 9.963], [4.784, 3.212, 14.126], [14.695, 0.611, 1.453], [10.046, 10.74, 7.313], [5.695, 0.815, 0.313], [10.114, 3.587, 6.39], [0.319, 9.543, 3.0], [9.703, 0.232, 12.689], [3.394, 0.055, 3.478], [1.242, 1.092, 12.71], [3.326, 0.908, 8.67], [9.819, 0.644, 0.565], [12.718, 6.601, 12.904], [6.649, 9.024, 9.504]]}}, "structure_relaxed_by_dft": {"cubic_cell_side_angstrom": 15.222, "positions_angstrom": {"Sb": [[5.366, 6.354, 2.59], [12.677, 9.361, 12.154], [8.014, 9.193, 13.2], [10.418, 13.628, 4.051], [1.073, 9.75, 5.87], [0.352, 1.0, 9.929], [13.326, 11.235, 4.054], [2.353, 7.504, 0.156], [4.112, 9.83, 10.892], [10.298, 10.926, 0.842], [1.399, 13.202, 12.212], [12.988, 11.208, 8.593], [0.474, 4.217, 14.852], [0.147, 12.977, 0.951], [13.891, 0.757, 13.976], [12.307, 7.303, 0.649], [6.78, 14.956, 12.534], [6.425, 1.925, 8.626], [2.665, 0.691, 0.8], [8.788, 3.283, 12.157], [7.1, 5.56, 14.574], [9.455, 11.341, 10.611]], "Se": [[7.405, 5.672, 12.041], [0.205, 13.617, 9.884], [6.372, 2.238, 11.783], [10.378, 7.63, 6.177], [5.916, 4.484, 8.558], [8.798, 3.503, 14.753], [2.653, 13.396, 0.159], [3.084, 11.372, 9.096], [13.654, 9.734, 6.204], [13.352, 3.466, 14.206], [8.965, 11.592, 13.377], [12.705, 1.733, 4.501], [11.833, 12.173, 11.001]], "Te": [[10.127, 13.778, 6.952], [6.547, 10.859, 5.458], [5.625, 10.696, 1.41], [11.481, 4.132, 1.359], [6.838, 4.31, 5.461], [7.516, 3.776, 2.773], [5.271, 8.804, 6.92], [12.192, 3.45, 10.377], [0.785, 9.985, 12.132], [1.579, 10.161, 14.812], [11.574, 13.545, 0.883], [3.233, 4.189, 8.208], [4.75, 7.763, 13.636], [7.469, 12.862, 0.944], [4.792, 14.242, 6.998], [9.973, 8.44, 11.254], [10.234, 1.311, 3.925], [1.493, 3.524, 4.212], [15.018, 6.285, 1.539], [6.306, 12.653, 8.662], [3.45, 8.499, 2.588], [14.113, 12.963, 13.551], [3.627, 4.382, 1.42], [10.69, 10.228, 3.65], [1.387, 1.051, 5.351], [12.98, 10.066, 0.189], [0.901, 9.849, 8.986], [9.954, 5.524, 3.335], [12.329, 6.319, 4.903], [9.359, 2.03, 8.482], [10.028, 6.081, 8.179], [0.008, 4.078, 7.42], [0.964, 13.127, 6.235], [1.264, 6.955, 6.169], [5.045, 11.763, 12.677], [7.302, 9.409, 3.194], [0.819, 6.297, 12.809], [7.611, 13.872, 3.552], [3.589, 5.797, 12.059], [9.08, 7.835, 0.246], [4.266, 14.172, 11.145], [2.38, 6.912, 8.76], [4.26, 5.53, 5.085], [12.856, 0.786, 10.959], [14.71, 4.507, 10.161], [13.629, 3.907, 3.203], [2.151, 12.701, 3.71], [6.105, 1.524, 5.818], [14.281, 1.366, 7.269], [13.389, 13.722, 6.434], [13.188, 8.415, 9.458], [8.187, 14.247, 10.038], [4.822, 3.354, 14.3], [14.876, 0.491, 1.591], [10.286, 11.063, 7.526], [5.628, 0.891, 0.258], [10.119, 3.836, 6.539], [0.06, 9.46, 3.076], [9.894, 0.354, 12.76], [3.563, 15.091, 3.513], [1.322, 1.017, 12.924], [3.395, 0.81, 8.907], [9.941, 0.499, 0.347], [12.826, 6.63, 13.155], [6.526, 8.992, 9.334]]}}, "run_times": ["melt and quench on a learned NEP in LAMMPS, and an anneal on PET-MAD-S 1.6, 6 runs (100 atoms): 1,063 to 1,409 s each on 4 vCPUs (AMD EPYC).", "r²SCAN+rVV10 relaxation in VASP, 6 runs (100 atoms): 911 to 2,471 s each on 16 vCPUs (AMD EPYC, Intel Xeon).", "a step, with no result, 4 runs: 87 to 248 s each on 16 vCPUs (AMD EPYC, Intel Xeon).", "r²SCAN+rVV10 elastic constants in VASP, 6 runs (100 atoms): 1,012 to 3,352 s each on 16 vCPUs (AMD EPYC, Intel Xeon).", "HSE06 levels in VASP, 4 runs (100 atoms): 207 to 314 s each on 16 vCPUs (AMD EPYC, Intel Xeon).", "r²SCAN optical spectrum in VASP, 4 runs (100 atoms): 469 to 1,017 s each on 16 vCPUs (AMD EPYC, Intel Xeon)."]}